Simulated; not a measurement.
{"step": "AlH2Cl* → AlH2* + Cl*", "face": "Ru(0001)", "about": "Part of a network of reactions for the thermal atomic layer deposition of Ru on itself. The slab was cut from the crystal at rev-vdW-DF2's lattice (a = 2.711, c = 4.276 Å), and is 6.4 Å thick, with its lowest 50% of atoms held. In rev-vdW-DF2's tests of this slab with Cl, CO and an adatom, a finer k-mesh than the energies' moved an energy of adsorption by up to 0.01 eV (0.5%), a wider cell (where the site was the same) by 0.01 eV (0.6%), and more held layers by 0.07 eV (3.3%), where the percentages are of those energies' mean size.", "method": "Plane-wave PAW DFT in our DFT code. rev-vdW-DF2 made the structures and vibrations, from starts that learned potentials proposed, and r²SCAN+rVV10, optB88-vdW and RPBE are single points on those structures. optB88-vdW is close kin to rev-vdW-DF2, so their agreement shows little, and RPBE has no dispersion, so it binds large fragments too weakly. A star marks what is adsorbed. Each fragment is alone in its cell on a clean face, where a film that grows is crowded and rough. Energies are electronic, with no zero-point energy unless they say so. The slab is Ru64, with its lowest 32 atoms held, in a cell of 1.02 nm² by 22.5 Å, with a dipole correction. Its k-mesh is 2×2 shifted for structures and 3×3 shifted for energies, which are extrapolated from a Gaussian smearing of 0.2 eV. Each energy had a search for lower electronic states. rev-vdW-DF2's also tested for a magnet, and the other methods have spin only where it found one. Wavenumbers are with the slab held still, so by the reduced mass the stretch of a bond to one of its atoms is too low, by up to about half where that atom is much the lighter. Reactants and products are each at their lowest found, and apart, from runs that aren't among those timed here. Free molecules and solids were relaxed in rev-vdW-DF2 too, in cells and meshes of their own, and each method has one cutoff for them and the slab. Atoms count as bonded within 1.22 times the sum of their covalent radii plus 0.1 Å, and hollows of different stacking aren't told apart.", "search": "The learned potential PET-MAD began 18 scans and 40 guesses with the bonds half made, and refined the lowest, which it also tried at 24 other places. Another learned potential climbed from 32 copies of the lowest tops. DFT tried 4 of the lowest paths, and a lower one may exist. Moves between sites and conformers are taken to be faster than the step. One calculator jumped between all these structures, which is the likely cause of any warning on its trajectory's energy.", "known_errors": ["Against 15 barriers of small molecules on Ru, Rh, Ir and NiAl, derived from measurements (three are those of functionals that match molecular beams, one of them RPBE), the mean absolute error was 0.41 eV (46% of the mean size) in rev-vdW-DF2, 0.50 (55%) in r²SCAN+rVV10, 0.35 (39%) in optB88-vdW and 0.16 (18%) in RPBE. On average rev-vdW-DF2 put the 7 from the gas 0.56 eV (77%) too low, the 5 splittings on the surface 0.29 eV (31%) too low and the 3 recombinations 0.28 eV (22%) too high. In rev-vdW-DF2, 29 differences between them of over 0.2 eV (0.87 on average) were 58% off, and 86% had the right sign. So rev-vdW-DF2 missed our pass mark (0.2 eV and 25%, with differences under 50% off and 85% right in sign). RPBE met it. Trends between faces are barely tested. No measured case had a halogen, a precursor or a large ligand, or was on Mo or a silicide.", "In all 26 whole reactions that were checked against tabulated enthalpies (of metal halides, carbonyls and RuO₄), all four methods put the way from the gaseous precursor to the film too far uphill, by a mean 1.6 to 1.9 eV a molecule (47% to 57% of the mean size). Their spread doesn't show this error, and how it's shared among the steps is unknown.", "A random 162 steps were searched again on PET-MAD alone, about three times as hard and from another seed. In rev-vdW-DF2 its top was over 0.1 eV lower (about 14% of a typical barrier) in 24, and that much higher in 11. Only 10 of the lower ones were converged saddles that lead to the products, and those were at most 0.5 eV lower.", "As a test of the program alone, VASP made r²SCAN+rVV10 single points on the same structures for 1099 steps of smaller fragments without spin. Its barriers differed from our DFT code's by a mean 0.004 eV (0.6% of their mean size), and by at most 0.03."], "outcome": "The top is a saddle that was converged on DFT's forces, with a negative curvature along its mode. DFT relaxations from its two sides gave the structures before and after it. Those could stop at 0.05 eV/Å, so either may be a shelf and no true minimum. The saddle's mode hardly changes the reacting Al–Cl distance, so it's mainly another motion, such as a turn, a slide or an approach to the slab.", "top_above_the_reactants_eV": {"rev-vdW-DF2": 0.69, "r²SCAN+rVV10": 0.78, "optB88-vdW": 0.66, "RPBE": 0.91, "range": "0.25 eV, 33% of their mean size (0.12 eV without RPBE)"}, "top_above_the_free_molecule_eV": {"rev-vdW-DF2": -2.9, "r²SCAN+rVV10": -3.31, "optB88-vdW": -2.78, "RPBE": -2.03, "range": "1.28 eV, 46% of their mean size (0.53 eV without RPBE)", "signs": "agree"}, "reaction_energy_eV": {"rev-vdW-DF2": 0.29, "r²SCAN+rVV10": 0.36, "optB88-vdW": 0.33, "RPBE": 0.63, "range": "0.34 eV, 84% of their mean size (0.07 eV without RPBE)", "signs": "agree"}, "rates": {"about": "By transition-state theory, at kT/h over the highest in free energy of the top and the two sides, with no tunnelling, diffusion or count of equivalent paths. Where two fragments meet, a constant is per site, and is to be multiplied by both coverages. The adsorbate's atoms vibrate harmonically on a rigid slab, with imaginary modes and those under 50 cm⁻¹ raised to that, which understates the entropy of what is loosely bound.", "°C": [200, 300, 400], "forward": {"rev-vdW-DF2_zero_point_change_to_the_top_eV": -0.01, "rev-vdW-DF2_prefactor_over_the_top_at_300_°C_per_s": "1.3e+12", "log10_rate_constant_per_s": {"rev-vdW-DF2": [4.8, 6.1, 7.0], "r²SCAN+rVV10": [3.9, 5.3, 6.4], "optB88-vdW": [5.2, 6.4, 7.3], "RPBE": [2.5, 4.2, 5.4], "range": [2.7, 2.2, 1.9], "range_without_RPBE": [1.3, 1.1, 0.9]}}, "backward": {"rev-vdW-DF2_zero_point_change_to_the_top_eV": 0.0, "rev-vdW-DF2_prefactor_over_the_top_at_300_°C_per_s": "3.0e+12", "log10_rate_constant_per_s": {"rev-vdW-DF2": [8.2, 8.9, 9.4], "r²SCAN+rVV10": [7.9, 8.7, 9.3], "optB88-vdW": [8.9, 9.6, 10.0], "RPBE": [9.5, 10.0, 10.4], "range": [1.6, 1.3, 1.1], "range_without_RPBE": [1.0, 0.9, 0.7]}}, "from_the_gas": {"about": "Of an ideal gas that is trapped at every collision, and then either leaves or takes this step, on 15 sites a nm².", "collisions_per_site_and_s_at_10_Pa": [10000.0, 9100.0, 8400.0], "log10_chance_per_collision": {"rev-vdW-DF2": [0.0, 0.0, 0.0], "r²SCAN+rVV10": [0.0, 0.0, 0.0], "optB88-vdW": [0.0, 0.0, 0.0], "RPBE": [0.0, 0.0, 0.0], "range": [0.0, 0.0, 0.0], "range_without_RPBE": [0.0, 0.0, 0.0]}}}, "in_rev-vdW-DF2": {"apart": {"AlH2Cl*": "Al to 3 Ru; H to 1 Ru (×2)", "AlH2*": "Al to 3 Ru; H to 1 Ru", "Cl*": "Cl to 3 Ru"}, "along_the_path": {"before": {"eV_against_the_top_on_the_structures_mesh": -0.01, "parting_Al1–Cl2_Å": 2.32, "bonded": "Al to 3 Ru; Cl to 1 Ru; H to 1 Ru"}, "top": {"eV_against_the_top_on_the_structures_mesh": 0.0, "parting_Al1–Cl2_Å": 2.36, "bonded": "Al to 3 Ru; Cl to 1 Ru; H to 1 Ru"}, "after": {"eV_against_the_top_on_the_structures_mesh": -0.35, "parting_Al1–Cl2_Å": 4.19, "bonded": "Al to 3 Ru; Cl to 3 Ru; H to 1 Ru"}}, "at_the_top": {"bonds_to_the_slab_Å": {"Al1–Ru(s)": [2.55, 2.58, 2.83], "Cl2–Ru(s)": [2.46], "H4–Ru(s)": [1.7]}, "own_bonds_Å": {"Al1–Cl2": 2.36, "Al1–H3": 1.58, "Al1–H4": 1.88}, "bader_charge_e": 0.28, "bader_charges_e": {"Al1": 2.01, "Cl2": -0.65, "H3": -0.67, "H4": -0.41}, "work_function_eV": {"clean": 5.3, "with_it": 5.35}, "d_band_centre_of_the_bonded_atoms_when_clean_eV": -1.46, "largest_move_of_a_slab_atom_Å": 0.07, "wavenumbers_cm-1": "30i 76 145 168 269 285 402 429 530 848 1659 1885", "structure_Å": "Al1 0.00 0.00 2.12; Cl2 2.25 0.68 2.40; H3 -0.58 0.02 3.60; H4 0.42 -1.78 1.70; Ru(s) 1.63 0.96 0.03; Ru(s) 0.25 -1.45 0.05; Ru(s) -1.12 0.97 0.01"}}, "notes": ["No barrier was sought between the gas and its adsorbed state."], "run_times": ["a search for a fragment's poses with the learned potential PET-MAD (68 atoms): 167 s on 16 vCPUs (AMD EPYC).", "a search for a step's saddles with the learned potential PET-MAD (68 atoms): 972 s on 16 vCPUs (AMD EPYC).", "rev-vdW-DF2 search for a saddle and its ends in our DFT code, with the learned potential PET-MAD choosing the steps, 2 runs (68 atoms): 468 to 615 s each on 16 vCPUs (AMD EPYC, Intel Xeon).", "rev-vdW-DF2 relaxation of a slab in our DFT code (64 atoms): 29 s on 16 vCPUs (AMD EPYC).", "rev-vdW-DF2 single point on a slab in our DFT code, with a search for lower electronic states, 3 runs (64 to 68 atoms): 16 to 488 s each on 16 vCPUs (AMD EPYC).", "r²SCAN+rVV10 single point on a slab in our DFT code, with a search for lower electronic states, 2 runs (64 to 68 atoms): 130 to 134 s each on 16 vCPUs (AMD EPYC).", "optB88-vdW single point on a slab in our DFT code, with a search for lower electronic states, 2 runs (64 to 68 atoms): 32 to 68 s each on 16 vCPUs (AMD EPYC, Intel Xeon).", "RPBE single point on a slab in our DFT code, with a search for lower electronic states, 2 runs (64 to 68 atoms): 24 to 62 s each on 16 vCPUs (AMD EPYC).", "searches for saddles and their ends with a learned potential, and not DFT (68 atoms): 16 s on one shared H100.", "rev-vdW-DF2 force constants of an adsorbate by finite differences in our DFT code (68 atoms): 248 s on 16 vCPUs (AMD EPYC)."]}